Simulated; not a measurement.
{"formula": "NiRhCu", "space_group": "P2_1/m", "property": "electric field gradients and quadrupole couplings", "method": {"name": "r²SCAN", "program": "our DFT code", "known_error": "In our tests on 74 crystals, none a known magnet or with a U, 83 quadrupole couplings lay typically 10% from the measured ones, but small ones can be far off, and in four salts with nearly degenerate d orbitals Fe's Mössbauer splittings were mostly 1.6 to 3 times too large."}, "notes": ["The gradients are for atoms at rest. Vzz is the tensor's principal value of largest size. A coupling is the size of eQVzz/h, for the isotope's tabulated quadrupole moment Q (Stone, IAEA, INDC(NDS)-0833, 2021).", "The gradient at Ni is less sure than the known error says. In our repeats of gradients over 0.3 × 10²¹ V/m² that passed our other checks, our DFT code's and VASP's sizes differed by over a quarter at 17 of 48 sites of Ni and 12 of 44 of Ir, against 4% of all others.", "The gradients are those of the magnetic state, whose order, uneven filling of the orbitals or slight distortion can give a site a gradient or an asymmetry that the structure's symmetry forbids. Where it makes a site's atoms differ, the largest is given. An NQR line leaves out the hyperfine field of that order, which would split it.", "The remaining notes are on the crystal's structure and ground state.", "r²SCAN can give a metal moments that are too large, or that the real one lacks, and can choose the wrong order."], "caution": "Some of these results are doubtful; see the notes after them.", "values": {"sites": {"Ni": {"Vzz_1e21_V_per_m2": -2.32, "asymmetry": 0.61, "isotope": "61Ni", "quadrupole_coupling_size_MHz": 9.11, "highest_NQR_line_MHz": 4.82}, "Rh": {"Vzz_1e21_V_per_m2": -1.91, "asymmetry": 0.16}, "Cu": {"Vzz_1e21_V_per_m2": -0.95, "asymmetry": 0.0, "Vzz_axis": "along c", "isotope": "63Cu", "quadrupole_coupling_size_MHz": 5.03, "highest_NQR_line_MHz": 2.51}}}, "structure": {"cell": {"a": 4.419, "b": 2.612, "c": 6.295, "beta": 90.73}, "sites": [["Ni", "2e", 0.0843, 0.25, 0.1648], ["Rh", "2e", 0.4083, 0.25, 0.8322], ["Cu", "2e", 0.7575, 0.25, 0.5065]], "relaxed_in": "r²SCAN", "starting_structure": "a calculated one from the Alexandria database"}, "ground_state": {"method": "r²SCAN", "program": "our DFT code", "energy_above_hull_meV_per_atom": 45, "magnetic_order": "ferromagnetic"}, "notes_on_the_results": {"notes": ["By Löwdin's projections, Cu's d orbitals hold 9.75 electrons, and dxy + dx²−y² − (dxz + dyz)/2 − dz² is +0.04, with z along the axis of Vzz. These counts move charge from anions to cations, so they compare only between sites with like neighbours, and to about 0.03 electron. A positive imbalance makes Vzz more positive, but uneven p orbitals, which aren't counted, often outweigh it.", "At Ni and Rh, a coarser mesh of k-points may change the gradient by up to a quarter, or by 0.04 × 10²¹ V/m² where it is small."]}, "run_times": {"this_property": ["Our DFT code, r²SCAN single point with electric field gradients, 2 runs (6 atoms, spin-polarised): 58 s (2,380 k-points) and 2.0 min (5,148 k-points) on 16 vCPUs (AMD EPYC).", "Our DFT code, r²SCAN single point (6 atoms, 1,260 k-points, spin-polarised): 41 s on 16 vCPUs (AMD EPYC).", "Together these used 59 vCPU-minutes."]}}